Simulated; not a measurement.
{"formula": "Ba3Zr2MoO9", "space_group": "C2/m", "property": "surface energy and band edges", "of": {"face": "(2 0 -1)", "terminations": ["Zr2MoO6, with Ba3O3 at 2.10 Å beneath it as cut", "Ba3O3, with Zr2MoO6 at 2.10 Å beneath it as cut"]}, "method": {"name": "r²SCAN+U (U = 2.7 eV on Mo) on a slab", "program": "dft", "known_error": "Magnets with a gap are untested, and on ten faces of other crystals ionisation energies were on average 0.8 eV too low in r²SCAN and 0.4 eV off in HSE06, and up to 1.7 and 1.1 too low. No slab in those tests had a U."}, "notes": ["The slab was started in the crystal's magnetic order, and no other was tried at the face.", "The band edges are the crystal's own, and leave out the face's states in the gap, which either side may hold.", "The moments are sizes, for each element's outermost atoms, however deep those lie. Each is within a sphere whose radius is about 0.4 of its atom's shortest bond, so a change in that bond at the face changes the value by that alone.", "The cut breaks 23.2 Ba–O (2.94 to 2.97 Å), 3.9 Zr–O (2.07 to 2.12 Å) and 1.9 Mo–O (2.11 Å) bonds per nm², for the two new faces together.", "The slab's two sides differ, so its energy and stress are their means, and any pair of numbers is in the order of the terminations.", "The slab is bare and stoichiometric. A learned potential (PET-OMat) chose its cut and starting positions, from which r²SCAN+U relaxed it, with its middle held. A reconstruction may have been missed.", "The remaining notes are on the crystal's structure and ground state.", "The gap in r²SCAN+U may be too narrow, but a U on Mo or W can also open a gap in a crystal that is really a metal.", "r²SCAN+U can choose the wrong magnetic order, or give one to a crystal that really has none.", "With a U, an order of the d orbitals can distort a crystal far more than it really does."], "caution": "Some of these results are doubtful; see the notes after them.", "structure": {"cell": {"a": 10.247, "b": 5.866, "c": 7.218, "beta": 90.68}, "sites": [["Ba", "2a", 0, 0, 0], ["Ba", "4i", 0.3328, 0, 0.6645], ["Zr", "4i", 0.3329, 0, 0.1695], ["Mo", "2c", 0, 0, 0.5], ["O", "2b", 0, 0.5, 0], ["O", "4e", 0.25, 0.25, 0], ["O", "4i", 0.169, 0, 0.3353], ["O", "8j", 0.0794, 0.2444, 0.6632]], "relaxed_in": "r²SCAN+U (U = 2.7 eV on Mo)", "starting_structure": "a calculated one from the Alexandria database", "slab": {"atoms": 90, "thickness_A": 25.2, "surface_cell": {"a": 5.87, "b": 9.28, "gamma": 108.4}}}, "values": {"mean_surface_energy_J_per_m2": 1.15, "ionisation_energy_eV": [4.37, 2.55], "electron_affinity_eV": [3.34, 1.52], "filled_surface_states_above_valence_top_eV": 0.23, "mean_tensile_surface_stress_averaged_over_directions_N_per_m": 1.2, "outer_atoms_move_out_from_slab_middle_A": [{"O": -0.09, "Zr": -0.12, "Mo": -0.11}, {"O": {"least": -0.13, "greatest": -0.01}, "Ba": -0.18}], "moment_within_spheres_of_topmost_atoms_μB": [{"Mo": 1.07}, {"Mo": 1.03}], "their_moment_within_spheres_in_the_crystal_μB": [{"Mo": 1.08}, {"Mo": 1.08}]}, "ground_state": {"method": "r²SCAN+U", "program": "dft", "energy_above_hull_meV_per_atom": 1, "magnetic_order": "antiferromagnetic"}, "notes_on_the_results": {"notes": ["A calculation of the band edges in HSE06 failed, since the slab's spins changed in one of its runs.", "The surface stress isn't converged with thickness: a thinner slab gives 1.9 N/m.", "In the slab's middle, the orbitals that have a U started from the crystal's own filling. Near its faces they went on from a thinner slab's, which had started from that too. The free atoms were slightly shaken. Some or all of the outer Mo ions ended in another filling than the crystal's. The outer ions' other fillings weren't searched, and one may lie lower.", "The remaining notes are on the crystal's structure and ground state.", "The crystal's relaxation began in space group P-3m1 with 15 atoms in the primitive cell, and didn't keep that symmetry."]}, "run_times": {"this_property": ["The learned potential PET-OMat, first guess at the structure, which DFT may not use (30 atoms): 11 s on 4 vCPUs (AMD EPYC).", "The learned potential PET-OMat, screening and relaxations of candidate slabs, 4 runs: from 1.8 min (at most 96 atoms, 1 face) to 4.7 min (at most 200 atoms, 6 faces) on 16 vCPUs, summing to 11 min.", "r²SCAN+U single point, 17 runs (spin-polarised): from 23 s (30 atoms, 32 k-points) to 9.0 min (90 atoms, 16 k-points, cell with vacuum) on 16 vCPUs, summing to 44 min.", "r²SCAN+U single point (90 atoms, 60 k-points, spin-polarised, cell with vacuum): 34 min on 32 vCPUs (Intel Xeon).", "r²SCAN+U relaxation in a fixed cell, 10 runs (spin-polarised): from 1.8 min (30 atoms, 32 k-points, 6 steps) to 13 min (90 atoms, 12 k-points, cell with vacuum, 12 steps) on 16 vCPUs (Intel Xeon), summing to 62 min.", "r²SCAN+U single point with band energies, 3 runs (spin-polarised): from 16 s (30 atoms, 24 k-points, bands at 1 k-point) to 9.7 min (90 atoms, 10 k-points, bands at 22 k-points, cell with vacuum) on 16 vCPUs (Intel Xeon), summing to 19 min.", "HSE06 single point with band energies (30 atoms, 24 k-points, bands at 2 k-points, spin-polarised): 4.5 min on 16 vCPUs (Intel Xeon).", "HSE06 single point with band energies (30 atoms, 24 k-points, bands at 2 k-points, spin-polarised): 82 s on 32 vCPUs (Intel Xeon).", "PBEsol+U single point, 2 runs (30 atoms, 9 k-points, spin-polarised): 15 to 22 s each on 4 vCPUs (Intel Xeon).", "PBEsol+U search for the lowest filling of the orbitals (30 atoms, 9 k-points, spin-polarised, light settings): 1.8 min on 4 vCPUs (Intel Xeon).", "HSE06 single point (60 atoms, 6 k-points, spin-polarised, cell with vacuum): 6.6 h on 16 vCPUs (Intel Xeon).", "HSE06 single point (60 atoms, 6 k-points, spin-polarised, cell with vacuum): 2.3 h on 32 vCPUs (Intel Xeon).", "Together these used 237 vCPU-hours.", "These runs were for 3 cuts of its faces together."]}}